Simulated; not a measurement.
{"material": "amorphous B₂Ge₂O₇ on 4H-SiC", "family": "amorphous insulators on GaN and silicon carbide", "design": {"channel": "4H-SiC", "host": "Ge", "guest": "B", "share": 0.5, "nitrogen": 0}, "what": "one cell of amorphous B₂Ge₂O₇", "formula": "B22Ge22O77", "method": "Quenched from the melt with the learned potential PET-MAD, which also gave the vibrations, and relaxed with its cell in r²SCAN (our DFT code). The gap with vibrations is from one snapshot, so its difference from the gap at rest is noisy. A gap is at Γ. It passes over one filled level for every 20 anions, and up to as many empty ones that are spread over fewer than ten atoms. The optical permittivity is from r²SCAN in VASP.", "check_against_measurements": {"summary": "Barriers for holes were compared with 18 photoemission values from three groups, mostly of simple oxides on GaN. A change of insulator within one group's values was 0.63 eV off, against 1.03 eV for predicting no change, but among the metal oxides alone it was hardly better than predicting no change. Barriers for electrons failed the same check (1.6 eV off, no better than no change), and oxynitrides, the interface's own dipole and the other properties are unchecked.", "properties": {"barrier for holes": {"bar": "missed, with an error in a change of 0.63 eV, where 0.5 was allowed and predicting no change gives 1.03", "least_change_taken_as_resolved": "0.65 eV"}}, "failed": {"barrier for electrons": "an error in a change of 1.63 eV, against a bar of 0.50 and 1.60 for predicting no change"}}, "known_limit": "Against 12 measured cases on GaN and SiC, ten of this method's conduction edges were within about 0.8 eV, as often high as low. MgO's was about 3 eV too low, and that of an oxide of Al and Ti 1.5 eV too high. So a change in the barrier for electrons between insulators was no better than predicting none.", "caveats": ["By our own rule, a cell is partly crystallised if its cations' strongest Bragg peak is over half a perfect crystal's. Glassy ones have 0.15 to 0.4 of it, and some lie between.", "The hybrid's gaps of these glasses can miss those of real films by about 2 eV either way. Silica's is 9.9 eV against a measured 8.9 (Afanas'ev and Stesmans, 2000), and MgO's barriers on GaN are 2.3 eV for holes and 0.1 for electrons, against a measured 1.2 and 2.8 (Supardan and colleagues, 2019)."], "quench_ps": 13.8, "partly_crystallised": false, "density_g_cm3": 2.644, "optical_permittivity_zz": 2.237, "gap_ev": {"r2scan": 3.947, "hse06": 5.162, "dielectric_dependent_pbe0": 8.035, "dielectric_dependent_pbe0_with_vibrations": 7.536}, "cations": {"B": {"anions_around": 3.0, "median_bond_angstrom": 1.367}, "Ge": {"anions_around": 4.045, "median_bond_angstrom": 1.747}}, "largest_force_left_ev_angstrom": 0.031, "structure_from_learned_potential": {"lattice_angstrom": [[12.401, 0.0, 0.0], [0.0, 12.401, 0.0], [0.0, 0.0, 12.401]], "sites_fractional": [["O", 0.431, 0.5392, 0.4473], ["O", 0.2878, 0.1929, 0.2246], ["O", 0.9506, 0.5633, 0.7433], ["Ge", 0.5655, 0.9787, 0.5649], ["Ge", 0.2386, 0.5813, 0.5357], ["Ge", 0.2227, 0.1124, 0.7328], ["B", 0.6043, 0.8268, 0.222], ["O", 0.3312, 0.8345, 0.116], ["O", 0.6199, 0.8502, 0.576], ["O", 0.2466, 0.2439, 0.7658], ["Ge", 0.2074, 0.3575, 0.8584], ["B", 0.5836, 0.4361, 0.8936], ["O", 0.584, 0.8687, 0.3239], ["Ge", 0.2074, 0.173, 0.3377], ["O", 0.877, 0.2111, 0.3971], ["O", 0.7657, 0.5321, 0.733], ["B", 0.1962, 0.6015, 0.9053], ["O", 0.3223, 0.553, 0.6466], ["B", 0.2603, 0.3871, 0.4034], ["O", 0.4961, 0.6267, 0.6034], ["O", 0.2823, 0.7032, 0.4783], ["B", 0.5032, 0.6082, 0.4951], ["B", 0.417, 0.5995, 0.6772], ["O", 0.0757, 0.1367, 0.2985], ["B", 0.6096, 0.9747, 0.3419], ["O", 0.8053, 0.973, 0.0834], ["B", 0.5985, 0.3594, 0.2873], ["O", 0.6611, 0.3577, 0.8892], ["O", 0.5541, 0.866, 0.1345], ["O", 0.5352, 0.7658, 0.9285], ["O", 0.9075, 0.7377, 0.247], ["O", 0.9395, 0.543, 0.1158], ["B", 0.7329, 0.1188, 0.6358], ["O", 0.2559, 0.0637, 0.41], ["O", 0.7524, 0.6605, 0.5968], ["O", 0.9615, 0.1883, 0.64], ["O", 0.4606, 0.9771, 0.9793], ["B", 0.2475, 0.8373, 0.1888], ["O", 0.6081, 0.5413, 0.9166], ["O", 0.4432, 0.1896, 0.1163], ["O", 0.0924, 0.6364, 0.1884], ["O", 0.6795, 0.7499, 0.2029], ["B", 0.445, 0.4543, 0.3789], ["Ge", 0.5464, 0.9027, 0.8949], ["Ge", 0.6756, 0.7406, 0.5113], ["Ge", 0.2116, 0.811, 0.4221], ["O", 0.5419, 0.4423, 0.3303], ["Ge", 0.8025, 0.2661, 0.2939], ["O", 0.7716, 0.7712, 0.4134], ["O", 0.9785, 0.5516, 0.3511], ["O", 0.3825, 0.0287, 0.1956], ["O", 0.1954, 0.2983, 0.4004], ["Ge", 0.0399, 0.018, 0.9033], ["O", 0.8918, 0.0022, 0.297], ["Ge", 0.9638, 0.0982, 0.3721], ["B", 0.2266, 0.0246, 0.5101], ["Ge", 0.7916, 0.0388, 0.2047], ["O", 0.665, 0.0314, 0.2645], ["O", 0.2698, 0.8404, 0.2972], ["O", 0.1112, 0.5924, 0.5931], ["O", 0.7997, 0.1794, 0.1846], ["O", 0.1458, 0.8355, 0.1471], ["O", 0.2148, 0.4965, 0.9275], ["Ge", 0.895, 0.5094, 0.2452], ["B", 0.416, 0.9832, 0.7163], ["O", 0.2211, 0.6847, 0.9789], ["O", 0.1484, 0.6384, 0.8119], ["O", 0.9894, 0.0577, 0.5035], ["O", 0.0937, 0.8921, 0.9351], ["O", 0.6345, 0.0728, 0.6429], ["O", 0.7299, 0.1523, 0.9587], ["Ge", 0.5567, 0.6534, 0.848], ["O", 0.8805, 0.2822, 0.8435], ["O", 0.7425, 0.2207, 0.6772], ["O", 0.8192, 0.0656, 0.5895], ["Ge", 0.7811, 0.0203, 0.9506], ["B", 0.923, 0.104, 0.5807], ["O", 0.4347, 0.621, 0.7831], ["O", 0.4967, 0.9245, 0.7652], ["B", 0.3714, 0.1372, 0.1796], ["O", 0.2176, 0.4805, 0.4401], ["O", 0.1055, 0.2906, 0.9342], ["O", 0.7682, 0.5611, 0.2771], ["O", 0.365, 0.3802, 0.3647], ["O", 0.888, 0.4049, 0.6544], ["B", 0.4912, 0.2879, 0.1234], ["B", 0.7247, 0.6282, 0.6984], ["O", 0.8189, 0.3498, 0.047], ["Ge", 0.025, 0.6809, 0.3055], ["B", 0.8693, 0.4997, 0.7097], ["B", 0.0145, 0.6257, 0.1073], ["B", 0.4195, 0.3645, 0.9516], ["O", 0.2125, 0.0947, 0.5922], ["O", 0.1022, 0.0574, 0.785], ["O", 0.3211, 0.3239, 0.9431], ["Ge", 0.09, 0.5449, 0.7248], ["B", 0.9059, 0.3271, 0.1069], ["O", 0.58, 0.0269, 0.4327], ["O", 0.89, 0.3651, 0.2237], ["Ge", 0.4324, 0.9303, 0.1082], ["O", 0.5696, 0.299, 0.2024], ["O", 0.5825, 0.659, 0.4395], ["O", 0.3308, 0.0247, 0.7697], ["O", 0.8996, 0.0065, 0.8757], ["O", 0.1327, 0.4128, 0.7454], ["B", 0.0541, 0.2283, 0.0029], ["Ge", 0.8705, 0.276, 0.7028], ["O", 0.0781, 0.7651, 0.4009], ["O", 0.4791, 0.4072, 0.8687], ["O", 0.009, 0.6951, 0.024], ["Ge", 0.7773, 0.704, 0.2909], ["O", 0.4761, 0.366, 0.0505], ["O", 0.9979, 0.2778, 0.0894], ["Ge", 0.1241, 0.7809, 0.0152], ["Ge", 0.77, 0.2842, 0.9308], ["O", 0.4309, 0.9936, 0.6053], ["O", 0.6572, 0.6911, 0.7571], ["O", 0.6823, 0.9403, 0.8924], ["O", 0.0479, 0.1171, 0.0051], ["O", 0.6945, 0.3375, 0.341], ["O", 0.2102, 0.9142, 0.5178]]}, "structure_after_r2scan": {"lattice_angstrom": [[12.449, 0.211, 0.107], [0.211, 12.044, -0.166], [0.107, -0.166, 12.855]], "sites_fractional": [["O", 0.4332, 0.5208, 0.4673], ["O", 0.2895, 0.2011, 0.2379], ["O", 0.9502, 0.574, 0.7448], ["Ge", 0.5624, 0.9869, 0.5662], ["Ge", 0.2406, 0.5842, 0.5515], ["Ge", 0.2121, 0.1025, 0.7298], ["B", 0.6122, 0.8478, 0.2163], ["O", 0.3567, 0.8134, 0.1341], ["O", 0.6021, 0.8488, 0.5775], ["O", 0.2364, 0.2366, 0.7634], ["Ge", 0.21, 0.3556, 0.8554], ["B", 0.5844, 0.4271, 0.8821], ["O", 0.5738, 0.8831, 0.3142], ["Ge", 0.2058, 0.1714, 0.3425], ["O", 0.8776, 0.2204, 0.376], ["O", 0.7696, 0.5319, 0.7289], ["B", 0.2017, 0.6027, 0.9096], ["O", 0.3234, 0.5542, 0.6568], ["B", 0.2515, 0.3805, 0.4234], ["O", 0.4973, 0.621, 0.6107], ["O", 0.2924, 0.6975, 0.4859], ["B", 0.502, 0.5969, 0.506], ["B", 0.4185, 0.5982, 0.6835], ["O", 0.082, 0.1321, 0.292], ["B", 0.6091, 0.984, 0.3478], ["O", 0.7946, 0.9636, 0.0836], ["B", 0.5886, 0.3584, 0.2748], ["O", 0.6633, 0.3454, 0.8734], ["O", 0.567, 0.8859, 0.1292], ["O", 0.5334, 0.7663, 0.9267], ["O", 0.9142, 0.7499, 0.2722], ["O", 0.9368, 0.5606, 0.1189], ["B", 0.7337, 0.1249, 0.6251], ["O", 0.2552, 0.0628, 0.4154], ["O", 0.7473, 0.6577, 0.5952], ["O", 0.9627, 0.1775, 0.6304], ["O", 0.4499, 0.9744, 0.9807], ["B", 0.2644, 0.8264, 0.1955], ["O", 0.6092, 0.5347, 0.9058], ["O", 0.4395, 0.1885, 0.1232], ["O", 0.0933, 0.6415, 0.1936], ["O", 0.7027, 0.7826, 0.2033], ["B", 0.4365, 0.4396, 0.3915], ["Ge", 0.5428, 0.9062, 0.8944], ["Ge", 0.6651, 0.7359, 0.5153], ["Ge", 0.2186, 0.801, 0.4233], ["O", 0.5188, 0.4326, 0.3218], ["Ge", 0.7961, 0.2695, 0.2794], ["O", 0.754, 0.781, 0.4206], ["O", 0.9774, 0.5407, 0.3427], ["O", 0.3673, 0.0261, 0.1878], ["O", 0.1818, 0.2964, 0.4113], ["Ge", 0.0396, 0.015, 0.9018], ["O", 0.901, 0.0014, 0.2777], ["Ge", 0.9644, 0.1, 0.3558], ["B", 0.2223, 0.0228, 0.5105], ["Ge", 0.7907, 0.0356, 0.2009], ["O", 0.6785, 0.0415, 0.2856], ["O", 0.2757, 0.8226, 0.3017], ["O", 0.1174, 0.612, 0.6136], ["O", 0.7956, 0.1781, 0.1734], ["O", 0.1677, 0.8421, 0.1487], ["O", 0.2295, 0.4949, 0.9212], ["Ge", 0.8902, 0.5172, 0.2394], ["B", 0.4142, 0.9855, 0.7203], ["O", 0.2315, 0.6839, 0.9834], ["O", 0.1402, 0.6451, 0.8305], ["O", 0.9865, 0.0587, 0.4822], ["O", 0.1122, 0.8998, 0.945], ["O", 0.6369, 0.0795, 0.6386], ["O", 0.7335, 0.1481, 0.9611], ["Ge", 0.5571, 0.6516, 0.8447], ["O", 0.8841, 0.2634, 0.8375], ["O", 0.7469, 0.2264, 0.6726], ["O", 0.8156, 0.0709, 0.5672], ["Ge", 0.7803, 0.0095, 0.9547], ["B", 0.9208, 0.1027, 0.5619], ["O", 0.4356, 0.6218, 0.7854], ["O", 0.4998, 0.9348, 0.7693], ["B", 0.3656, 0.1393, 0.1831], ["O", 0.2107, 0.4784, 0.4634], ["O", 0.1062, 0.3032, 0.935], ["O", 0.7661, 0.5771, 0.2779], ["O", 0.3566, 0.3652, 0.3883], ["O", 0.9053, 0.4017, 0.6651], ["B", 0.4927, 0.2841, 0.1128], ["B", 0.7227, 0.628, 0.6949], ["O", 0.8147, 0.354, 0.0327], ["Ge", 0.0287, 0.6735, 0.3135], ["B", 0.8762, 0.5023, 0.7126], ["B", 0.0171, 0.6381, 0.1151], ["B", 0.4232, 0.3514, 0.938], ["O", 0.2039, 0.0921, 0.5936], ["O", 0.0926, 0.0486, 0.7816], ["O", 0.3262, 0.3101, 0.9292], ["Ge", 0.0909, 0.555, 0.7357], ["B", 0.8975, 0.3343, 0.0955], ["O", 0.5739, 0.0332, 0.4387], ["O", 0.8728, 0.373, 0.2069], ["Ge", 0.4336, 0.9264, 0.1065], ["O", 0.573, 0.3064, 0.1831], ["O", 0.5766, 0.6484, 0.448], ["O", 0.3194, 0.0126, 0.7686], ["O", 0.9018, 0.9867, 0.8864], ["O", 0.1353, 0.4185, 0.7497], ["B", 0.0521, 0.2381, 0.996], ["Ge", 0.8765, 0.2698, 0.7015], ["O", 0.0902, 0.7447, 0.4106], ["O", 0.4808, 0.3988, 0.8596], ["O", 0.0183, 0.7103, 0.037], ["Ge", 0.7801, 0.7222, 0.2988], ["O", 0.4816, 0.35, 0.0311], ["O", 0.9942, 0.2893, 0.0817], ["Ge", 0.1368, 0.7871, 0.0236], ["Ge", 0.7732, 0.2777, 0.9228], ["O", 0.431, 0.0053, 0.6152], ["O", 0.6524, 0.6925, 0.7539], ["O", 0.6792, 0.9372, 0.8947], ["O", 0.0432, 0.1247, 0.9936], ["O", 0.6838, 0.3397, 0.3281], ["O", 0.2085, 0.9098, 0.5147]]}, "run_times": ["r²SCAN and HSE06 on the channel's crystal in our DFT code (8 atoms): 8 s on 16 vCPUs (Intel Xeon).", "melt, quench and vibrations of the glass with PET-MAD, 6 runs (121 atoms): 1,031 to 1,606 s each on 4 vCPUs (Intel Xeon).", "r²SCAN relaxation of the glass in our DFT code, 6 runs (121 atoms): 335 to 755 s each on 16 vCPUs (AMD EPYC, Intel Xeon).", "levels of the glass in our DFT code, once with HSE06 and twice with dielectric-dependent PBE0, 6 runs (121 atoms): 396 to 539 s each on 16 vCPUs (AMD EPYC, Intel Xeon).", "melt and quench of the insulator on the channel with PET-MAD, 10 runs (290 atoms): 1,185 to 2,046 s each on 16 vCPUs (AMD EPYC).", "r²SCAN relaxation of the stack in our DFT code, 10 runs (386 atoms): 217 to 989 s each on 16 vCPUs (AMD EPYC, Intel Xeon)."]}